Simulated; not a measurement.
{"formula": "CsK2GaSb2", "space_group": "Ibam", "property": "Bader charges", "method": {"name": "r²SCAN+rVV10, with Bader's analysis of the density", "program": "our DFT code", "known_error": "In our tests on over 100 crystals, our DFT code's and VASP's mean charges of an element differed by 0.01 e in the median, and by about 0.3 e at most, in perchlorates, where our DFT code's match a calculation with all the electrons."}, "notes": ["A Bader charge is not an oxidation state: in a salt it's usually smaller, and in an alloy it also counts how the atoms share the space.", "Our own script averages the atoms' charges, and gives any maximum of the density on a bond between two like atoms of a non-metal or metalloid to those atoms.", "The values leave out spin–orbit coupling.", "The remaining notes are on the crystal's structure and ground state.", "Without spin–orbit coupling, a narrow gap in r²SCAN+rVV10 of a compound of Sb, Te, Hg or Tl can be too wide as well as too narrow."], "values": {"mean_charges_e": {"Cs": 0.67, "K": 0.75, "Ga": 0.24, "Sb": -1.21}, "mean_basin_volumes_Å3": {"Cs": 44.3, "K": 25.8, "Ga": 20.4, "Sb": 59.3}}, "structure": {"cell": {"a": 9.43, "b": 13.773, "c": 7.333}, "sites": [["Cs", "4a", 0, 0, 0.25], ["K", "8j", 0.1734, 0.3248, 0], ["Ga", "4b", 0.5, 0, 0.25], ["Sb", "8j", 0.1682, 0.595, 0]], "relaxed_in": "r²SCAN+rVV10", "starting_structure": "a calculated one from the Open Quantum Materials Database"}, "ground_state": {"method": "r²SCAN+rVV10", "program": "our DFT code", "energy_above_hull_meV_per_atom": 43, "magnetic_order": "none"}, "run_times": {"this_property": ["Our DFT code, r²SCAN+rVV10 single point with Bader charges (12 atoms, 75 k-points): 26 s on 4 vCPUs (AMD EPYC)."]}}